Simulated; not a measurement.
{"formula": "AgBiMo2O8", "space_group": "I-4", "property": "second-order optical susceptibility", "method": {"name": "r²SCAN perturbation theory to third order, for the electrons at low frequency with the ions held", "program": "The DFT code, with our own scripts for the figures over directions", "known_error": "In our tests on 17 crystals with gaps over 1.5 eV in r²SCAN, a main entry was typically 15% from the one measured with infrared light and at worst 3 times it, in NaNO₂, and small entries were far rougher."}, "notes": ["The response has local fields but no excitons, and keeps r²SCAN's own gap, which is about 2.4 eV on its k-mesh, though a mesh can miss the band edges.", "d is half of χ⁽²⁾, in Voigt's notation with x, y and z along a, b and c. Symmetry, and Kleinman's at low frequency, gives the entries that aren't listed, and all change sign in the inverted crystal.", "A powder's d is Kurtz and Perry's root mean square over orientations, which ignores phase matching. The largest d is a size, without its sign.", "Miller's ratio is the powder's d over the cube of the mean linear susceptibility.", "The tests that give the known error had no compound of Bi.", "The values leave out spin–orbit coupling.", "The remaining notes are on the crystal's structure and ground state.", "r²SCAN puts Cu's and Ag's filled d levels too high, so such a compound's gap is typically 0.8 to 1.5 eV too narrow, and can close.", "With spin–orbit coupling a gap in r²SCAN is usually too narrow, so it needn't be nearer the real one than the gap without."], "values": {"powder_d_pm_per_V": 6.93, "largest_d_with_pump_and_harmonic_polarised_alike_pm_per_V": 9.46, "light_polarised_for_that_d": "at θ = 55° from z and φ = −11° from x", "d_pm_per_V": {"d31": -7.59, "d14": 3.1}, "refractive_indices_for_light_polarised": {"across c": 2.383, "along c": 2.275}, "miller_ratio_pm_per_V": 0.075}, "structure": {"cell": {"a": 5.286, "c": 11.486}, "sites": [["Ag", "2a", 0, 0, 0], ["Bi", "2c", 0, 0.5, 0.25], ["Mo", "2b", 0, 0, 0.5], ["Mo", "2d", 0, 0.5, 0.75], ["O", "8g", 0.1443, 0.238, 0.4126], ["O", "8g", 0.1559, 0.7398, 0.8319]], "relaxed_in": "r²SCAN", "starting_structure": "a calculated one from the Open Quantum Materials Database"}, "ground_state": {"method": "r²SCAN", "program": "dft", "energy_above_hull_meV_per_atom": 0, "magnetic_order": "none"}, "run_times": {"this_property": ["r²SCAN DFPT Raman tensors and χ⁽²⁾ with their ground state (12 atoms, 5×5×5 k-mesh, further k-points of its own for the field's response): 54 s on 16 vCPUs (AMD EPYC)."]}}